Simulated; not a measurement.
{"formula": "Ca2Pd3AgAl4", "space_group": "P-4m2", "property": "optical response and colour of a metal", "method": {"name": "r²SCAN", "program": "dft", "known_error": "In our tests on 21 metals, its reflectance near 633 nm missed the measured one by 4 percentage points in the median, but by 19 to 28 in copper, TiN and AuAl₂, and in an earlier test by 38 in VN."}, "notes": ["The spectrum is that of independent particles, without local fields or spin–orbit coupling. The free electrons' damping isn't calculated, but taken as 0.1 eV. The transitions between bands are smeared by 0.1 eV, and their lifetimes, which would smooth peaks and dips, are left out.", "A reflectance is a flat surface's at normal incidence, and the colour is that of its mirror reflection in daylight. They and ε are means over polarisations. The film is free-standing and has that mean ε, and the sunlight is AM1.5G. The sphere is far smaller than the wavelength, and a value for a range is a mean over photon energy.", "The lowest plasmon is taken as the first energy at which ε₁ rises through zero with an ε₂ under 2, or under 5 if that zero is sharp. The strongest peak of energy loss can lie far higher. Over 8 eV ε₁ often grazes zero, so the plasmon can be many eV wide, and another zero could have counted. Its energy hasn't been tested against measurement."], "values": {"unscreened_plasma_energy_of_free_electrons_eV": 5.22, "least_unscreened_plasma_energy_over_polarisations_eV": 4.37, "polarisation_of_plasmon_and_onset": "across c", "lowest_plasmon_eV": 11.97, "interband_onset_eV": null, "reflectance_percent": {"450 nm": 66, "550 nm": 71, "633 nm": 75, "650 nm": 77}, "permittivity_at_633_nm": {"ε1": -13, "ε2": 8.4}, "interband_ε2": {"0.5 eV": 128, "0.75 eV": 68, "1 eV": 34, "1.25 eV": 21, "1.5 eV": 15, "2 eV": 8.1, "3 eV": 4.2, "5 eV": 5.3}, "plasmonic_quality_−ε1/ε2_at_633_nm": 1.5, "colour_CIELAB": {"L*": 88, "a*": -2, "b*": 5, "C*": 5}, "sunlight_absorbed_by_an_opaque_piece_percent": 23, "daylight_through_a_10_nm_film_percent": 39, "width_of_hyperbolic_range_eV": 0.0, "absorption_of_a_small_sphere_in_water_um2_per_um3": {"400 to 700 nm": 34, "700 to 1350 nm": 2.8}, "mean_interband_ε2_from_800_to_2500_nm": 46}, "structure": {"cell": {"a": 4.39, "c": 10.031}, "sites": [["Ca", "2g", 0, 0.5, 0.2478], ["Pd", "1a", 0, 0, 0], ["Pd", "2g", 0, 0.5, 0.6264], ["Ag", "1b", 0.5, 0.5, 0], ["Al", "1c", 0.5, 0.5, 0.5], ["Al", "1d", 0, 0, 0.5], ["Al", "2g", 0, 0.5, 0.8715]], "relaxed_in": "r²SCAN", "starting_structure": "a calculated one from the Alexandria database"}, "ground_state": {"method": "r²SCAN", "program": "dft", "energy_above_hull_meV_per_atom": 76, "magnetic_order": "none"}, "notes_on_the_results": {"notes": ["The free electrons' plasma energy is 5.22 eV (5.6 across c and 4.4 along c). The plasmon is given for light polarised across c, where the crystal conducts best. That polarisation's ε₁ first rises through zero at 4.15 eV, but with an ε₂ of 4.1 that is too damped to count as a plasmon. With such a loss a zero counts only if its width is under a fifth of its energy, and this one's width is 2.31 eV. The lowest zero that is sharp, or has little loss, is the plasmon at 11.97 eV.", "Up to 8 eV, the mean ε₂ of the transitions between bands has a local peak of 5.6 at 4.8 eV. For light polarised across c, the ε₂ of the transitions between bands is already over 1 at 0.3 eV, the lowest energy that is looked at, so no onset is given. A clear window, in which it stays under 1 just above the plasmon, is looked for only where the plasmon lies under 5 eV.", "At 633 nm, depending on the polarisation, it reflects 72% across c and 82% along c, a contrast of 9 points by the unrounded values.", "Between 0.5 and 5 eV, a small sphere of it in water absorbs with its most prominent peak at 3.16 eV, where its cross-section for each volume is 87 μm² per μm³ and ε is −2.6 + 3.0i for the polarisation that absorbs most. The sphere's plasmon needs ε₁ near −3.5 and a small ε₂.", "From 4.15 eV to 4.75 eV, ε₁ is negative for one polarisation and positive for another, and that is the widest of several such stretches. But to count as hyperbolic it has to be larger in size than ε₂ in both, and no such range is 0.05 eV wide. Within that stretch it comes nearest at 4.34 eV, where ε is 0.59 + 4.5i across c and −0.63 + 4.8i along c."]}, "run_times": {"this_property": ["r²SCAN single point with independent-particle optics (10 atoms, 294 k-points, 147-point k-mesh for the optics, 139 bands, k·p interpolation between the k-points): 82 s on 4 vCPUs (AMD EPYC)."]}}